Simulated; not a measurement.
{"formula": "Sc2Ir2Ga3Al", "space_group": "Cm", "property": "orbital make-up of the electronic states", "method": {"name": "r²SCAN, with Löwdin's projections of the states", "program": "our DFT code", "known_error": "In our tests on 61 crystals, our DFT code and VASP agreed within 0.05 eV on a centre and 1 point on a share nine times in ten, but another choice of orbitals often changes a share by 10 to 60% of itself, and typically moves a centre by 0.1 eV, or by 0.3 for an early metal's d and 0.7 for a metal's p."}, "notes": ["Our DFT code projects the states on free atoms' orbitals, made orthogonal by Löwdin's method, and our own script averages over energy, so counts and shares are approximate.", "A shell's centre is the mean energy of the middle 80% of its filled states, over all its element's atoms, and its marks are the means around their 10% and 90% points. Its count includes its share of the bonds, so a formally empty shell has one too.", "Energies are from the Fermi level, and states are counted down to −12 eV, or −17 for Sc 3d, Ga 4s, Ga 4p and Al 3p. A shell may have gaps between its marks, so its centre is a mean and needn't be a level. Weight in a distant band can pull a mark far out, and the centre too.", "Densities of states are of both spins, and are converged to about 5%, except beside narrow peaks and in dips. Those at the Fermi level are averaged over about 0.1 eV, so beside a steep edge they take in its tail.", "The rest of the states lies in shells that aren't named, such as most elements' outer s, or in no orbital, as between the atoms. Most metals' empty p shells aren't projected on, so their neighbours' counts and shares take in part of that weight.", "The d shell of Sc is wide enough to take in part of the neighbours' states, so its weight in the filled states and at the Fermi level can be too high.", "These states are calculated without spin–orbit coupling, which would split Ir 5d."], "structure": {"cell": {"a": 9.597, "b": 4.161, "c": 6.749, "beta": 90.29}, "sites": [["Sc", "2a", 0, 0, 0], ["Sc", "2a", 0.1571, 0, 0.5054], ["Ir", "2a", 0.2819, 0, 0.0017], ["Ir", "2a", 0.8685, 0, 0.5055], ["Ga", "2a", 0.4422, 0, 0.7011], ["Ga", "2a", 0.4424, 0, 0.3021], ["Ga", "2a", 0.7094, 0, 0.8027], ["Al", "2a", 0.7217, 0, 0.1988]], "relaxed_in": "r²SCAN", "starting_structure": "a calculated one from the Open Quantum Materials Database"}, "values": {"filled_shells": {"Sc 3d": {"electrons_per_atom": 1.7, "centre_eV": -2.22, "lower_mark_eV": -5.9, "upper_mark_eV": -0.2}, "Ir 5d": {"electrons_per_atom": 8.1, "centre_eV": -2.9, "lower_mark_eV": -4.8, "upper_mark_eV": -1.2}, "Ga 4s": {"electrons_per_atom": 1.1, "centre_eV": -6.99, "lower_mark_eV": -9.5, "upper_mark_eV": -2.3}, "Ga 4p": {"electrons_per_atom": 2.3, "centre_eV": -3.4, "lower_mark_eV": -7.4, "upper_mark_eV": -0.6}, "Al 3p": {"electrons_per_atom": 2.2, "centre_eV": -3.48, "lower_mark_eV": -7.8, "upper_mark_eV": -0.6}}, "states_at_the_fermi_level_per_eV_per_atom": 0.55, "mean_states_per_eV_per_atom_in_ranges_from_the_fermi_level": {"−1.5 to 0 eV": 0.56, "−0.3 to 0 eV": 0.58, "0 to 0.3 eV": 0.53, "0 to 1.5 eV": 0.35}, "shares_at_the_fermi_level_percent": {"Sc 3d": 37, "Ga 4p": 25, "Ir 5d": 20, "Al 3p": 8, "Ga 4s": 2, "the rest": 7}, "states_at_the_fermi_level_per_eV_per_atom_of_its_element": {"Sc 3d": 0.81, "Ir 5d": 0.45, "Ga 4s": 0.035, "Ga 4p": 0.37, "Al 3p": 0.36}}, "ground_state": {"method": "r²SCAN", "program": "our DFT code", "energy_above_hull_meV_per_atom": 78, "magnetic_order": "none"}, "notes_on_the_results": {"notes": ["Within 1.5 eV of the Fermi level the density of states, per eV and atom and averaged over about 0.1 eV, is highest (0.67) at −0.80 eV. Within 1.5 eV of the Fermi level it is lowest (0.21) at +1.05 eV."]}, "run_times": {"this_property": ["Our DFT code, r²SCAN single point with density of states (8 atoms, 486 k-points, 2,890-point k-mesh for the density of states): 91 s on 16 vCPUs (Intel Xeon)."]}}